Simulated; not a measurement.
{"formula": "Ag2CdSiTe4", "space_group": "I-42m", "property": "lattice thermal conductivity", "of": {"temperature_K": 300}, "method": {"name": "the phonons' Boltzmann equation with three-phonon, four-phonon and isotope scattering, and wave-like tunnelling between branches, on forces from r²SCAN+rVV10", "program": "The DFT code, phono3py 4.13 and FourPhonon 1.3, with our own scripts for the force constants", "known_error": "In our test of r²SCAN near 300 K on 7 crystals with such strongly damped phonons, it was typically a factor of 1.4 from the measured value, and mostly too low."}, "notes": ["The crystal is taken as perfectly ordered, and any mixing of its elements on one kind of site, as in a solid solution, would usually lower the conductivity, and greatly if their masses differ widely.", "The conductivity is a mean over directions, for the perfect lattice as it is at 0 K, whether or not that survives to this temperature.", "The force constants were fitted to the forces in 140 randomly displaced supercells, with Born charges found by perturbation theory with r²SCAN.", "The strongest bonds set the cubic forces' share, which says little of a loosely held atom.", "The carriers' medians are weighted by the heat that each mode carries, and that of the free path needn't be the product of the other two. These medians follow whichever modes still carry the heat, so more scattering can raise them.", "Branches are counted from the lowest at each wavevector.", "The phonons' mesh has 1,210 wavevectors, and a listed mode's share of the heat is that of all its equivalent wavevectors together. The modes nearest Γ also stand for the longer waves that the mesh misses, so their shares, and those of the lowest frequencies, depend on the mesh. The four-phonon rates are sampled at random, so the lifetime and share of a mode that is scattered mostly that way can be far off.", "Tunnelling between branches is in the conductivity, and is left out of the shares of the heat and of the medians. Tunnelling isn't calculated again for any figure in grains, with one isotope or without four-phonon scattering.", "The grains' walls are taken to scatter every phonon.", "Wavevectors q are in the reciprocal axes of the conventional cell.", "The values leave out spin–orbit coupling.", "The remaining notes are on the crystal's structure and ground state.", "r²SCAN+rVV10 puts Cu's and Ag's filled d levels too high, so such a compound's gap is typically 0.6 to 1.1 eV too narrow, and can close.", "With spin–orbit coupling a gap in r²SCAN+rVV10 is usually too narrow, so it needn't be nearer the real one than the gap without."], "caution": "Some of these results are doubtful; see the notes after them.", "structure": {"cell": {"a": 6.269, "c": 12.613}, "sites": [["Ag", "4d", 0, 0.5, 0.25], ["Cd", "2a", 0, 0, 0], ["Si", "2b", 0, 0, 0.5], ["Te", "8i", 0.2276, 0.2276, 0.3785]], "relaxed_in": "r²SCAN+rVV10", "starting_structure": "a calculated one, made by putting other elements into a structure from the Materials Project or the Crystallography Open Database and relaxing it with the learned potential PET-OMat"}, "values": {"conductivity_W_per_m_K": 0.76, "conductivity_by_axis_W_per_m_K": {"a": 0.83, "b": 0.83, "c": 0.63}, "isotopically_pure_conductivity_W_per_m_K": 0.77, "conductivity_in_100_nm_grains_W_per_m_K": 0.58, "lattice_thermal_diffusivity_mm2_per_s": 0.6, "isochoric_heat_capacity_MJ_per_m3_K": 1.28, "heat_carriers": {"median_free_path_nm": 17, "median_speed_km_per_s": 1.4, "median_lifetime_ps": 9.6, "percent_of_heat_capacity_that_carries_half_the_heat": 0.76}, "frequency_below_which_heat_is_carried_cm-1": {"50%": 22, "90%": 81}, "percent_of_heat_by_frequency_cm-1": {"0 to 10": 16, "10 to 20": 31, "20 to 30": 14, "30 to 40": 10, "40 to 50": 6, "50 to 60": 4, "60 to 70": 4, "70 to 80": 5, "80 to 90": 3, "90 to 100": 3, "over 100": 5}, "percent_of_heat_by_branch": {"1": 24, "2": 22, "3": 14, "4": 2, "5": 5, "6": 9, "7 to 24": 23}, "modes_that_carry_the_most_heat": [{"branch": 1, "at": "q = (1/11, 0, 0)", "equivalent_wavevectors": 4, "frequency_cm-1": 8, "speed_km_per_s": 1.8, "lifetime_ps": 110, "percent_of_heat": 5.3}, {"branch": 3, "at": "q = (0, 0, 1/5)", "equivalent_wavevectors": 2, "frequency_cm-1": 17, "speed_km_per_s": 3.1, "lifetime_ps": 64, "percent_of_heat": 5.3}, {"branch": 3, "at": "q = (1/11, 0, 0)", "equivalent_wavevectors": 4, "frequency_cm-1": 16, "speed_km_per_s": 3.1, "lifetime_ps": 30, "percent_of_heat": 4.4}, {"branch": 1, "at": "q = (1/11, 0, 1/5)", "equivalent_wavevectors": 8, "frequency_cm-1": 9, "speed_km_per_s": 1.1, "lifetime_ps": 110, "percent_of_heat": 4.0}, {"branch": 2, "at": "q = (2/11, 1/11, 1/5)", "equivalent_wavevectors": 16, "frequency_cm-1": 17, "speed_km_per_s": 1.4, "lifetime_ps": 29, "percent_of_heat": 2.3}, {"branch": 2, "at": "q = (1/11, 0, 0)", "equivalent_wavevectors": 4, "frequency_cm-1": 8, "speed_km_per_s": 1.5, "lifetime_ps": 66, "percent_of_heat": 2.1}, {"branch": 2, "at": "q = (1/11, 1/11, 1/5)", "equivalent_wavevectors": 8, "frequency_cm-1": 12, "speed_km_per_s": 1.2, "lifetime_ps": 56, "percent_of_heat": 2.0}, {"branch": 1, "at": "q = (1/11, 1/11, 0)", "equivalent_wavevectors": 4, "frequency_cm-1": 8, "speed_km_per_s": 1.1, "lifetime_ps": 130, "percent_of_heat": 2.0}], "heat_capacity_weighted_anharmonic_linewidth_percent_of_frequency": 5.4, "cubic_forces_at_classical_thermal_displacements_percent_of_harmonic": 23, "four_phonon_percent_of_heat_carrying_phonons_scattering": 31, "tunnelling_percent_of_conductivity": 13}, "ground_state": {"method": "r²SCAN+rVV10", "program": "dft", "energy_above_hull_meV_per_atom": 13, "magnetic_order": "none"}, "notes_on_the_results": {"notes": ["The conductivity would be 50% higher without four-phonon scattering, and 1% lower in the relaxation-time approximation.", "Our own correction for the longest sound waves, which phono3py's mesh samples poorly, gives 12% of the conductivity.", "At 300 K its phonons are strongly damped. Heat then also shifts their frequencies, which is left out, and can change the value by a third or more.", "A separate calculation of its harmonic spectrum, by frozen waves, found no imaginary mode at its own wavevectors."]}, "run_times": {"this_property": ["Drawing of randomly displaced supercells: 1 s on 4 vCPUs (Intel Xeon).", "r²SCAN+rVV10 single point, 128 runs: from 8 s (24 atoms, 12 k-points) to 32 s (40 atoms, 16 k-points) on 16 vCPUs, summing to 33 min.", "r²SCAN+rVV10 single point, 16 runs (24 atoms, 9 k-points): 18 to 28 s each on 4 vCPUs (AMD EPYC), summing to 6.5 min.", "r²SCAN DFPT permittivity and Born charges with their ground state (8 atoms, 147 k-points, 147-point k-mesh for the density and further k-points of its own for the field's response): 47 s on 16 vCPUs (AMD EPYC).", "phono3py and FourPhonon, phonon Boltzmann transport with three-phonon scattering and randomly sampled four-phonon processes, after a fit of force constants to given forces (8 atoms, 1,210 three-phonon q-points): 3.5 min on 16 vCPUs (AMD EPYC).", "Together these used 10 vCPU-hours."]}}